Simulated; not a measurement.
{"formula": "Li4Pa3PuS8", "space_group": "R-3m", "property": "Bader charges", "method": {"name": "r²SCAN, with Bader's analysis of the density", "program": "our DFT code", "known_error": "In our tests on over 100 crystals, our DFT code's and VASP's mean charges of an element differed by 0.01 e in the median, and by about 0.3 e at most, in perchlorates, where our DFT code's match a calculation with all the electrons."}, "notes": ["A Bader charge is not an oxidation state: in a salt it's usually smaller, and in an alloy it also counts how the atoms share the space.", "Our own script averages the atoms' charges, and gives any maximum of the density on a bond between two like atoms of a non-metal or metalloid to those atoms.", "The values leave out spin–orbit coupling.", "The remaining notes are on the crystal's structure and ground state.", "Few compounds of Pa have been made, so a missing competing phase is likelier than usual.", "A partly filled 5f shell has several states in r²SCAN, and a calculation can end in one that is up to 0.1 eV per atom above the lowest, with another gap and another ranking of the magnetic orders.", "The ground state's moments on protactinium and plutonium are the spins alone, without the orbital moments that spin–orbit coupling brings. The real moments on protactinium and plutonium, and their order, may be quite different, or they may vanish.", "r²SCAN puts the filled 5f levels of protactinium and plutonium too high and the empty ones too low, so the real gap may be much wider than r²SCAN's.", "r²SCAN can choose the wrong magnetic order, or give one to a crystal that really has none."], "values": {"mean_charges_e": {"Li": 0.91, "Pa": 1.97, "Pu": 1.58, "S": -1.39}, "mean_basin_volumes_Å3": {"Li": 3.9, "Pa": 20.9, "Pu": 20.5, "S": 29.1}}, "structure": {"cell": {"a": 7.753, "c": 19.128}, "sites": [["Li", "3a", 0, 0, 0], ["Li", "9e", 0.5, 0, 0], ["Pa", "9d", 0.5, 0, 0.5], ["Pu", "3b", 0, 0, 0.5], ["S", "6c", 0, 0, 0.2542], ["S", "18h", 0.164, 0.836, 0.0801]], "relaxed_in": "r²SCAN", "starting_structure": "a calculated one from the Alexandria database"}, "ground_state": {"method": "r²SCAN", "program": "our DFT code", "energy_above_hull_meV_per_atom": 52, "magnetic_order": "antiferromagnetic"}, "run_times": {"this_property": ["Our DFT code, r²SCAN single point with Bader charges (32 atoms, 392 k-points, spin-polarised): 5.0 min on 16 vCPUs (Intel Xeon)."]}}